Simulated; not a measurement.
{"material": "perovskite SrTiO₃ with 5 Ba for Sr in 8 formula units, with its cations in a quasi-random order, stress-free", "wanted": "its permittivity, soft modes and gap, as a capacitor's dielectric", "series": ["perovskite SrTiO₃ with n times 1 Ba for Sr, with its cations in a quasi-random order, stress-free: the share changes", "perovskite SrTiO₃ with 5 M for Sr in 8 formula units, with its cations in a quasi-random order, stress-free: M changes"], "method": "Plane-wave PAW DFT in VASP 6.6.1 (a patched build, r10), at 0 K and without spin, in a neutral periodic cell, Sr₃Ba₅Ti₈O₂₄. It has a cutoff of 600 eV, mostly the GW potentials, a correction for Pulay stress, and 8 k-points, moved a quarter of a step off Γ. Its cations' order is the one in that cell whose pair correlations are nearest to a random alloy's. The learned potential PET-MAD searched for distortions from 34 shaken starts, and PBEsol relaxed its lowest minimum. As the cell repeats, its remaining Sr atoms form endless sheets of sites under 4 Å apart. Each functional relaxed the atoms and the lattice itself, and went on downhill wherever a vibration at Γ was unstable, alone or with a strain, whose stiffness was taken from the learned potential. So only distortions with this cell's period were tried. Force constants are by central differences: along all 117 directions in PBEsol, and along the soft and polar ones (15 in r²SCAN+rVV10 and 14 in the LDA) in the others, with PBEsol's between the rest. Optical permittivities and Born charges are by perturbation theory, which VASP doesn't have for meta-GGAs. So each permittivity that is labelled r²SCAN+rVV10 has that functional's structure and forces, but PBEsol's optical part and Born charges on that structure. For fields of 1 MV/cm, the atoms are relaxed at fixed strain under the field's forces on their zero-field Born charges, with the symmetry that the field leaves. Gaps are on a finer mesh through Γ. A hybrid's is for the r²SCAN+rVV10 structure, as PBEsol's gap there plus the hybrid's change from it on a coarse mesh. The dielectric-dependent hybrid is PBE0 with its share of exact exchange set to 1 over PBEsol's mean optical permittivity there.", "definitions": "Permittivities are relative and at fixed strain, for one domain with classical ions at 0 K, and have no part from moving walls, hopping defects or carriers. a, b and c are the conventional axes of the ideal perovskite structure, as this cell deforms them. Where it shears them, values along a, b and c are along the three perpendicular directions that lie nearest to them. A mean is a third of the trace. A numerical range is for every force constant being 0.1 eV/Å² stiffer or softer, and a permittivity is given as over a value where a direction that carries a dipole is too flat to resolve. The permittivity between two fields is the change in electric displacement over the change in field, each applied to the relaxed cell. An axis's soft mode is the lowest transverse vibration that gives at least a tenth of the ions' permittivity along it, or else the one that gives most. Where several give about a tenth, a slight change in the forces can change which that is. A negative frequency is an imaginary one. A polar distortion is one that allows a polarisation which the ions on their ideal sites wouldn't, and may be only a dopant's off-centring. Shifts are from the nearest ideal sites, less the anions' mean shift. Their polarisation has no part from the electrons, and includes that of the atoms that move around a dopant or vacancy, which isn't ferroelectricity. Space groups hold within 0.012 Å, and coordinations are Hoppe's effective ones. A cell's framework is the bonds of the cations on Ti's sites, up to 1.3 times each one's mean length. The cell counts as its phase while it keeps most of the ideal framework's bonds, gains few others, and keeps roughly its shape, so it may be tilted, distorted, or rebuilt around a dopant.", "known_errors": ["Against measurements, where the first method is judged by marks that were set beforehand. In these checks alone, a cell with any polar distortion counts as having a 1/ε of 0, since none of the measured crystals is ferroelectric.", "1/ε of titanates and KTaO₃ at room temperature, in r²SCAN+rVV10, PBEsol and the LDA: 5 values are off by a mean 46%, 61% and 32%, or with signs −43%, −61% and −12% (mark 20%). That misses. Scored again afterwards, with each polar cell's own permittivity: 5 values are off by a mean 36%, 42% and 32%, or with signs −33%, −41% and −12%.", "1/ε of rutile, titanates and BaZrO₃ under 50 K, in r²SCAN+rVV10, PBEsol and the LDA: 6 values are off by a mean 32%, 49% and 31%, or with signs −27%, −49% and −2.7% (mark 20%). That misses.", "1/ε between undoped oxides or their axes, in r²SCAN+rVV10, PBEsol and the LDA: 20 changes are off by 23%, 24% and 26% of their mean size (mark 50%); the sign is right in 20, 20 and 20 of 20 (mark 80%). That passes. Scored again afterwards, with each polar cell's own permittivity: 20 changes are off by 24%, 26% and 26% of their mean size; the sign is right in 20, 19 and 20 of 20.", "1/ε with doping or alloying, in rutile, perovskites and MgO, where Al in rutile has only a sign, in r²SCAN+rVV10, PBEsol and the LDA: 7 changes are off by 132%, 122% and 136% of their mean size (mark 50%); the sign is right in 8, 5 and 7 of 10 (mark 80%). That misses. Scored again afterwards, with each polar cell's own permittivity: 7 changes are off by 62%, 72% and 63% of their mean size; the sign is right in 8, 6 and 7 of 10.", "Whether a crystal, alloy or strained film is ferroelectric when cold, in r²SCAN+rVV10, PBEsol and the LDA: it's right in 17, 15 and 17 of 19 (mark 80%). That passes.", "SrTiO₃'s permittivity between ±1 MV/cm at room temperature, from a fit that is probably extrapolated, and which of two directions in rutile a field lowers more, in r²SCAN+rVV10, PBEsol and the LDA: 1 value is off by 39%, 54% and 17%, or with signs 39%, 54% and 17% (mark 30%); the sign is right in 1, 1 and 1 of 1 (mark 100%). That misses.", "Undoped oxides' soft modes at room temperature, in r²SCAN+rVV10, PBEsol and the LDA: 11 values are off by a mean 17%, 27% and 15%, or with signs −14%, −27% and −9% (mark 15%). That misses.", "Undoped oxides' lattice constants at room temperature, in r²SCAN+rVV10, PBEsol and the LDA: 12 values are off by a mean 0.2%, 0.3% and 1.2%, or with signs −0.2%, −0.3% and −1.2% (mark 0.5%). That passes.", "Undoped oxides' optical permittivity, which for the first method is PBEsol's on its structure, in r²SCAN+rVV10, PBEsol and the LDA: 7 values are off by a mean 15%, 16% and 15%, or with signs 15%, 16% and 15% (mark 10%). That misses.", "Undoped oxides' gaps, mostly optical ones, in HSE06, the dielectric-dependent hybrid, r²SCAN+rVV10, PBEsol and the LDA: 18 values are off by a mean 8%, 6%, 29%, 42% and 40%, or with signs −2.6%, 3.0%, −29%, −42% and −40% (mark 10%); 11 changes are off by 38%, 20%, 38%, 48% and 43% of their mean size (mark 50%); the sign is right in 10, 11, 10, 9 and 10 of 11 (mark 80%). That passes.", "Undoped SrTiO₃ is slightly ferroelectric here in r²SCAN+rVV10 and PBEsol, but not in the LDA, so a change that undoes this can raise its permittivity. The real crystal isn't polar even when cold, because of its ions' quantum motion, which is left out here.", "A ferroelectric cell's permittivity is that of one frozen domain. So a dopant or strain that makes it more polar can lower it here, and yet raise it at room temperature, by bringing the Curie point nearer. No such permittivity has a check against measurements.", "A finer k-mesh moved a soft mode's force constant by up to 0.1 eV/Å² in rutile, anatase and SrTiO₃, which is about 3% of a permittivity of 100, and 30% of one of 1,000. Equivalent axes can differ by as much. Four cases were repeated whole on finer meshes, which moved their gaps by under 1%.", "In the first 63 repeats in Quantum ESPRESSO, with other potentials, PBEsol's 1/ε differed by a median 3%. Soft crystals differed more: KTaO₃'s permittivity was about 330 here and 2,500 there, and BaO's 109 and 75.", "A doped cell is one arrangement, and not an average over them. So the arrangement, and the cell's shape, can decide the sign of a change, and of a trend with the share.", "The learned potential slightly favours polar forms. Of the first 135 cells that were searched again from another seed, two ended lower, by 1 and 4 meV per formula unit. "], "doubts": ["Some of these results are doubtful; see the notes after them."], "static_permittivity_along_a_b_c": {"r²SCAN+rVV10": [82.9, 84.8, 84.8], "PBEsol": [94.6, 90.5, 90.5], "LDA": [213, 178, 178]}, "mean_static_permittivity": {"r²SCAN+rVV10": 84.2, "PBEsol": 91.9, "LDA": 190}, "principal_static_permittivities": {"r²SCAN+rVV10": [48.2, 101, 103], "PBEsol": [53.5, 110, 112], "LDA": [107, 219, 244]}, "optical_permittivity_along_a_b_c": {"PBEsol on the r²SCAN+rVV10 structure": [6.07, 6.08, 6.08], "PBEsol": [6.1, 6.09, 6.09], "LDA": [6.37, 6.34, 6.34]}, "along a (the most polarisable axis in PBEsol)": {"static_permittivity's_numerical_range": {"r²SCAN+rVV10": [80.3, 85.8], "PBEsol": [91.1, 98.5], "LDA": [197, 232]}, "permittivity_between_fields_of_±1_MV_per_cm": {"r²SCAN+rVV10": 270, "PBEsol": 271, "LDA": 243}, "polarisation_gained_in_each_field_uC_per_cm2": {"r²SCAN+rVV10": [42.19, 5.53], "PBEsol": [41.66, 6.09], "LDA": [33.54, 9.29]}, "energy_stored_in_each_field_J_per_cm3": {"r²SCAN+rVV10": [4.45, 2.53], "PBEsol": [4.53, 2.76], "LDA": [4.1, 3.85]}}, "soft_mode_along_a_b_c_per_cm": {"r²SCAN+rVV10": [150, 156, 156], "PBEsol": [141, 144, 144], "LDA": [95, 90, 90]}, "its_share_of_the_ions'_permittivity": {"r²SCAN+rVV10": [0.22, 0.11, 0.11], "PBEsol": [0.33, 0.19, 0.19], "LDA": [0.44, 0.31, 0.31]}, "the_cell's_lowest_and_highest_optical_vibration_per_cm": {"PBEsol": [94, 792]}, "gap_eV": {"r²SCAN+rVV10": 2.58, "PBEsol": 2.17, "LDA": 1.98, "HSE06": 3.69, "dielectric-dependent hybrid": 3.66}, "dielectric-dependent_hybrid's_share_of_exact_exchange": 0.165, "space_group": {"r²SCAN+rVV10": "Cm, with a polar distortion", "PBEsol": "Cm, with a polar distortion", "LDA": "Cm, with a polar distortion"}, "a_b_c_A": {"r²SCAN+rVV10": [3.963, 3.964, 3.964], "PBEsol": [3.951, 3.954, 3.954], "LDA": [3.91, 3.914, 3.914]}, "angles_deg": {"r²SCAN+rVV10": [89.9, 89.9, 89.9], "PBEsol": [89.9, 89.9, 89.9], "LDA": [89.9, 90.0, 90.0]}, "volume_per_formula_unit_A3": {"r²SCAN+rVV10": 62.28, "PBEsol": 61.78, "LDA": 59.9}, "mean_polar_shift_of_Ti_along_a_b_c_A": {"r²SCAN+rVV10": [-0.084, -0.085, -0.085], "PBEsol": [-0.081, -0.085, -0.085], "LDA": [-0.051, -0.059, -0.059]}, "polarisation_of_the_ions'_shifts_by_formal_charges_uC_per_cm2": {"r²SCAN+rVV10": 19.7, "PBEsol": 20.0, "LDA": 13.9}, "mean_angle_at_the_anions_that_join_octahedra_deg": {"r²SCAN+rVV10": 173.5, "PBEsol": 173.4, "LDA": 175.4}, "what_explains_them_in_r²SCAN+rVV10": {"by_element": {"Sr": {"mean_bond_A": 2.763, "shortest_bond_A": 2.676, "coordination": 11.8, "largest_shift_A": 0.11, "mean_PBEsol_born_charge_along_a_b_c_e": [2.6, 2.58, 2.58]}, "Ba": {"mean_bond_A": 2.819, "shortest_bond_A": 2.748, "coordination": 11.9, "largest_shift_A": 0.08, "mean_PBEsol_born_charge_along_a_b_c_e": [2.77, 2.79, 2.79]}, "Ti": {"mean_bond_A": 1.955, "shortest_bond_A": 1.867, "coordination": 5.5, "largest_shift_A": 0.17, "mean_PBEsol_born_charge_along_a_b_c_e": [6.56, 6.56, 6.56]}, "O": {"largest_shift_A": 0.06, "mean_PBEsol_born_charge_along_a_b_c_e": [-3.09, -3.09, -3.09]}}, "framework's_bonds": {"ideal": 48, "lost": 0, "new": 0}, "valence_edge": {"over_the_mean_potential_at_the_oxygen_cores_eV": 122.11, "elements'_shares": {"O": 0.99}}, "conduction_edge": {"over_the_mean_potential_at_the_oxygen_cores_eV": 124.69, "elements'_shares": {"Ti": 0.9, "O": 0.07}}}, "changes": {"from": "perovskite SrTiO₃, stress-free", "1000 over the mean static permittivity": {"r²SCAN+rVV10": 10.4, "PBEsol": 7.8, "LDA": 3.8, "methods_agree_on_the_sign": "yes"}, "the permittivity between fields of ±1 MV/cm along the most polarisable axis": {"r²SCAN+rVV10": 31.0, "PBEsol": 4.0, "LDA": 48.0, "methods_agree_on_the_sign": "too close to tell"}, "the gap, in eV": {"r²SCAN+rVV10": 0.2, "PBEsol": 0.05, "LDA": 0.0, "HSE06": 0.2, "dielectric-dependent hybrid": 0.24, "methods_agree_on_the_sign": "too close to tell"}}, "r²SCAN+rVV10_structure": {"cell_A": [[7.926, 0.008, 0.008], [0.008, 7.929, 0.008], [0.008, 0.008, 7.929]], "fractional_positions": {"Sr": "0.9959 0.9949 0.9952; 0.9959 0.4956 0.9956; 0.9959 0.4952 0.4949", "Ba": "0.9980 0.9978 0.4978; 0.4975 0.9975 0.9977; 0.4974 0.9976 0.4976; 0.4977 0.4979 0.9979; 0.4975 0.4977 0.4975", "Ti": "0.2389 0.2445 0.2414; 0.2388 0.2445 0.7445; 0.2388 0.7418 0.2418; 0.2389 0.7414 0.7445; 0.7469 0.2437 0.2411; 0.7464 0.2439 0.7439; 0.7471 0.7415 0.2415; 0.7469 0.7411 0.7437", "O": "0.2455 0.2545 0.0044; 0.0035 0.2574 0.2519; 0.2474 0.0052 0.2494; 0.2470 0.2555 0.5053; 0.0035 0.2559 0.7559; 0.2470 0.0053 0.7555; 0.2462 0.7520 0.0044; 0.0035 0.7505 0.2505; 0.2462 0.5044 0.2520; 0.2474 0.7494 0.5052; 0.0035 0.7519 0.7574; 0.2455 0.5044 0.7545; 0.7604 0.2543 0.0043; 0.5060 0.2526 0.2508; 0.7577 0.0051 0.2485; 0.7577 0.2559 0.5052; 0.5060 0.2529 0.7529; 0.7577 0.0052 0.7559; 0.7598 0.7516 0.0044; 0.5061 0.7512 0.2512; 0.7598 0.5044 0.2516; 0.7577 0.7485 0.5051; 0.5060 0.7508 0.7526; 0.7604 0.5043 0.7543"}}, "notes_on_the_results": {"doubts": ["The functionals differ more than twofold on the static permittivity along a (the most polarisable axis in PBEsol).", "In r²SCAN+rVV10, PBEsol and the LDA a field of 1 MV/cm seems to switch the cell to another polarisation or form, which may even lie slightly lower, so the permittivity between the fields includes that jump, and may not be reversible.", "In r²SCAN+rVV10, PBEsol and the LDA the cell is polar, so its permittivity may be a frozen ferroelectric's, and far from that at room temperature."]}, "run_times": ["a search with the learned potential PET-MAD, 3 runs (20 to 40 atoms): 81 to 247 s each on 16 vCPUs (AMD EPYC).", "PBEsol relaxation in VASP, 2 runs (40 atoms): 280 to 514 s each on 32 vCPUs (AMD EPYC).", "PBEsol forces on displaced atoms in VASP, 8 runs (40 atoms): 1,342 to 2,418 s each on 32 vCPUs (AMD EPYC, Intel Xeon).", "r²SCAN+rVV10 relaxation in VASP (40 atoms): 1,864 s on 32 vCPUs (AMD EPYC).", "PBEsol permittivity and Born charges by perturbation theory in VASP, 2 runs (40 atoms): 2,086 to 2,166 s each on 32 vCPUs (AMD EPYC).", "r²SCAN+rVV10 forces on displaced atoms in VASP, 6 runs (40 atoms): 739 to 1,542 s each on 32 vCPUs (AMD EPYC).", "r²SCAN+rVV10 relaxation under constant forces in VASP, 5 runs (40 atoms): 1,076 to 2,335 s each on 32 vCPUs (AMD EPYC).", "r²SCAN+rVV10 levels on a fine mesh in VASP (40 atoms): 987 s on 32 vCPUs (AMD EPYC).", "PBEsol relaxation under constant forces in VASP, 3 runs (40 atoms): 488 to 1,305 s each on 32 vCPUs (AMD EPYC).", "PBEsol levels on a fine mesh in VASP, 2 runs (40 atoms): 578 to 761 s each on 32 vCPUs (AMD EPYC).", "LDA relaxation in VASP (40 atoms): 479 s on 32 vCPUs (Intel Xeon).", "LDA forces on displaced atoms in VASP, 2 runs (40 atoms): 203 to 2,616 s each on 32 vCPUs (AMD EPYC, Intel Xeon).", "LDA permittivity and Born charges by perturbation theory in VASP (40 atoms): 2,947 s on 32 vCPUs (AMD EPYC).", "LDA relaxation under constant forces in VASP, 2 runs (40 atoms): 603 to 739 s each on 32 vCPUs (AMD EPYC, Intel Xeon).", "LDA levels on a fine mesh in VASP (40 atoms): 368 s on 32 vCPUs (Intel Xeon).", "HSE06 single point in VASP, 3 runs (20 to 40 atoms): 371 to 1,129 s each on 32 vCPUs (AMD EPYC).", "dielectric-dependent hybrid single point in VASP (40 atoms): 719 s on 32 vCPUs (AMD EPYC).", "PBEsol relaxation in VASP, 6 runs (20 atoms): 125 to 316 s each on 16 vCPUs (AMD EPYC, Intel Xeon).", "PBEsol forces on displaced atoms in VASP, 4 runs (20 atoms): 767 to 1,289 s each on 16 vCPUs (AMD EPYC).", "r²SCAN+rVV10 relaxation in VASP, 3 runs (20 atoms): 293 to 1,237 s each on 16 vCPUs (AMD EPYC).", "PBEsol permittivity and Born charges by perturbation theory in VASP, 2 runs (20 atoms): 1,120 to 1,308 s each on 16 vCPUs (AMD EPYC, Intel Xeon).", "r²SCAN+rVV10 forces on displaced atoms in VASP, 5 runs (20 atoms): 593 to 859 s each on 16 vCPUs (AMD EPYC).", "LDA relaxation in VASP, 2 runs (20 atoms): 174 to 856 s each on 16 vCPUs (AMD EPYC, Intel Xeon).", "LDA forces on displaced atoms in VASP, 3 runs (20 atoms): 135 to 547 s each on 16 vCPUs (AMD EPYC).", "PBEsol levels on a fine mesh in VASP, 2 runs (20 atoms): 176 to 291 s each on 16 vCPUs (AMD EPYC)."]}